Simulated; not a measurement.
{"formula": "YZnSn2", "space_group": "P4/nmm", "property": "vacancy", "of": {"defect": "Zn vacancy", "charge": 0}, "method": {"name": "r²SCAN supercell, relaxed in a fixed cell", "program": "dft", "known_error": "In 25 pure metals the vacancy's energy was 0.3 eV from the measured one on average and up to 1.1 eV off; no alloy or metallic compound was checked, and of magnetic compounds only two oxides, whose O vacancies were 0.3 and 0.9 eV too high."}, "notes": ["It is in a supercell of 48 atoms that repeats every 9.7 Å.", "Its cell was run without spin, so no moment was looked for.", "In the compound the chemical potential of Zn is at most its element's, and wherever it is lower, the vacancy costs less by as much.", "The values leave out spin–orbit coupling.", "The remaining notes are on the crystal's structure and ground state.", "r²SCAN puts grey tin, the reference for Sn, about 0.1 eV per atom too far below white tin, the metal (against the real difference in Mehl et al., arXiv:2010.07168). So a metal's formation energy can be about 0.1 eV too high for each Sn atom, as our fit to measured intermetallics also finds, with a wide scatter. That changes its energy above the hull only where elemental Sn is a competing phase."], "values": {"formation_energy_with_its_atom_put_in_its_element_eV": 0.51, "the_same_with_no_atom_moved_eV": 0.76, "element_as": "hcp Zn (space group P6_3/mmc)", "change_of_net_moment_muB": null}, "structure": {"origin_choice": 2, "cell": {"a": 4.334, "c": 9.9}, "sites": [["Y", "2c", 0.25, 0.25, 0.2497], ["Zn", "2a", 0.75, 0.25, 0], ["Sn", "2b", 0.75, 0.25, 0.5], ["Sn", "2c", 0.25, 0.25, 0.8224]], "relaxed_in": "r²SCAN", "starting_structure": "a calculated one from the Materials Project"}, "ground_state": {"method": "r²SCAN", "program": "dft", "energy_above_hull_meV_per_atom": 32, "magnetic_order": "none"}, "notes_on_the_results": {"notes": ["Relaxing moves the nearest atoms: 4 Sn by 0.19 Å inwards on average; 4 Zn by 0.11 Å outwards on average; 4 Y by 0.05 Å inwards on average.", "The vacancy is set against the supercell relaxed without it, which lies 0.02 eV above the undistorted crystal. A learned potential (PET-OMat) gave DFT its first guess, and found no other low minimum by pushing the atoms around this vacancy."]}, "run_times": {"this_property": ["The learned potential PET-OMat, relaxations of a supercell with a vacancy (47 atoms, 1 defect position): 30 s on 16 vCPUs (AMD EPYC).", "r²SCAN relaxation in a fixed cell, 2 runs (18 k-points): 56 s (48 atoms, 5 steps) and 99 s (47 atoms, 7 steps) on 16 vCPUs (AMD EPYC).", "r²SCAN single point, 4 runs: from 34 s (8 atoms, 864 k-points) to 3.9 min (48 atoms, 144 k-points) on 16 vCPUs (AMD EPYC), summing to 7.3 min.", "r²SCAN single point (8 atoms, 108 k-points): 11 s on 4 vCPUs (AMD EPYC).", "Together these used 2.8 vCPU-hours.", "Its runs, timed or not, include those on the perfect crystal, but not any shared ones behind its element's energy."]}}